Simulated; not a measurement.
{"formula": "SnBi", "space_group": "Imm2", "property": "plasma frequency and Fermi velocity", "method": {"name": "r²SCAN+rVV10", "program": "The DFT code and BoltzTraP2 26.3.1", "known_error": "In our tests on 28 metals, its plasma frequencies missed the measured ones by 13% in the median and were mostly too high, most of all in the magnets Fe and FeSn, at 1.7 and 2.6 times the measured."}, "notes": ["BoltzTraP2 interpolated the bands from 11045 irreducible k-points. The sums over the Fermi surface are at 300 K, without spin–orbit coupling. The plasma frequency is Drude's, unscreened. All electrons are taken to have one mean free path λ, which isn't calculated. Correlations that make electrons heavier are left out."], "caution": "The crystal's structure or ground state is in some doubt; see the notes after the results.", "structure": {"cell": {"a": 6.049, "b": 6.179, "c": 3.248}, "sites": [["Sn", "2a", 0, 0, 0], ["Bi", "2b", 0, 0.5, 0.2129]], "relaxed_in": "r²SCAN+rVV10", "starting_structure": "a calculated one from the Alexandria database"}, "values": {"plasma_frequency_eV": 8.62, "rms_fermi_velocity_1e5_m_per_s": 12.9, "resistivity_times_mean_free_path_1e-16_ohm_m2": 8.91, "lowest_plasma_frequency_eV": 8.32, "highest_plasma_frequency_eV": 9.1, "resistivity_times_mean_free_path_along_best_axis_1e-16_ohm_m2": 8.26, "resistivity_times_mean_free_path_along_worst_axis_1e-16_ohm_m2": 9.35}, "ground_state": {"method": "r²SCAN+rVV10", "program": "dft", "energy_above_hull_meV_per_atom": 93, "magnetic_order": "none"}, "notes_on_the_results": {"notes": ["The plasma frequency is 9.10 eV along a, 8.43 along c and 8.32 along b, with a root mean square of 8.62. On their own k-mesh, these sums have 0.52 states per eV and atom at the Fermi level.", "The resistivity times λ is 8.26 × 10⁻¹⁶ Ω m² along a, 9.22 along b and 9.35 along c, with a harmonic mean of 8.91.", "The remaining notes are on the crystal's structure and ground state.", "Another structure of this formula, one built by analogy in space group Fm-3m, lies 25 meV per atom below the crystal."]}, "run_times": {"this_property": ["r²SCAN+rVV10 single point with band energies, 6 runs (2 atoms, 768 k-points): from 7 s (bands at 200 k-points) to 29 s (bands at 612 k-points) on 4 vCPUs, summing to 98 s.", "r²SCAN+rVV10 single point with band energies, 5 runs (2 atoms, 768 k-points): from 9 s (bands at 1,408 k-points) to 29 s (bands at 4,445 k-points) on 16 vCPUs (Intel Xeon), summing to 77 s.", "BoltzTraP2, band interpolation and Boltzmann transport, 3 runs (2 atoms, 3 bands): from 6 s (200 irreducible k-points) to 12 s (1,408 irreducible k-points) on 4 vCPUs (AMD EPYC), summing to 24 s.", "BoltzTraP2, band interpolation and Boltzmann transport, 2 runs (2 atoms, 3 bands): 61 s (4,445 irreducible k-points) and 6.7 min (11,045 irreducible k-points) on 32 vCPUs.", "Together these used 4.6 vCPU-hours."]}}